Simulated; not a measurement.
{"formula": "PdIrF6", "space_group": "R-3", "property": "a calculation that gave no result", "of": {"calculation": "a fit to the energies of spin orders", "settings": {"transition": "Néel"}}, "method": {"name": "a fit to the energies of spin orders, for the crystal as relaxed in r²SCAN", "program": "The DFT code for the ground state"}, "notes": ["Those differ slightly, which adds to the error of any difference between the runs, and can by itself fail a check.", "The remaining notes are on the crystal's structure and ground state.", "The ground state's two gaps alone don't show whether spin–orbit coupling has inverted the bands.", "The magnetic orders were compared without spin–orbit coupling, which is strong on Ir, and can change which is lowest.", "r²SCAN can choose the wrong magnetic order, or give one to a crystal that really has none."], "caution": "The crystal's structure or ground state is in some doubt; see the notes after the results.", "structure": {"cell": {"a": 5.049, "c": 14.316}, "sites": [["Pd", "3a", 0, 0, 0], ["Ir", "3b", 0, 0, 0.5], ["F", "18f", -0.0168, 0.3441, 0.9128]], "relaxed_in": "r²SCAN", "starting_structure": "a calculated one from the Open Quantum Materials Database"}, "ground_state": {"method": "r²SCAN", "program": "dft", "energy_above_hull_meV_per_atom": 0, "magnetic_order": "antiferromagnetic"}, "notes_on_the_results": {"notes": ["The calculation in r²SCAN gave no ordering temperature. The couplings were to be fitted to the energies of collinear orders. 15 runs were made, in cells of up to 32 atoms, of which 6 are left out, for moments that changed their sizes or directions. The k-meshes have 48 to 200 points. The order's distortion, which is averaged out of the structure, is left out of these runs too. It lowers the calculated order, so the model can understate that order's stability and its ordering temperature. That leaves too few to fix the couplings, so there are no values. Spins that turn over or change size with their order don't follow a Heisenberg model.", "The remaining notes are on the crystal's structure and ground state.", "In its magnetic order, a distortion strains the crystal by up to 0.7% and shifts atoms by up to 0.02 Å, which is averaged out in the structure that is given.", "Without a U, the gap in r²SCAN of a compound with moments on an open d shell can be several times too narrow."]}, "run_times": {"this_calculation": ["r²SCAN single point, 6 runs (spin-polarised): from 13 s (16 atoms, 90 k-points) to 27 s (32 atoms, 48 k-points) on 16 vCPUs (AMD EPYC), summing to 1.9 min.", "r²SCAN single point, 2 runs (spin-polarised): 10 s (8 atoms, 200 k-points) and 22 s (16 atoms, 100 k-points) on 4 vCPUs (AMD EPYC).", "r²SCAN single point, 4 runs (spin-polarised): from 34 s (16 atoms, 90 k-points) to 15 min (32 atoms, 48 k-points) on 16 vCPUs (AMD EPYC), summing to 33 min.", "r²SCAN single point, 3 runs (spin-polarised): from 17 s (8 atoms, 200 k-points) to 47 s (16 atoms, 100 k-points) on 4 vCPUs (AMD EPYC), summing to 93 s.", "Together these used 9.4 vCPU-hours."]}}